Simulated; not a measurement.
{"formula": "Na2Fe(HPO3)2", "space_group": "Pnma", "property": "lattice thermal conductivity", "of": {"temperature_K": 300}, "method": {"name": "harmonic phonons by finite displacements in r²SCAN+U", "program": "Our DFT code for the forces and phonopy 4.13 for the interpolation, with our own scripts for the force constants and sums", "known_error": "In our tests of r²SCAN, 11 of 136 crystals with a measured structure had an imaginary mode, and in 7 crystals whose lowest mode was at 20i to 73i cm⁻¹, VASP's lay within 9 cm⁻¹ of it."}, "notes": ["Its magnetic state has less symmetry than its space group, as has any distortion that comes with it, which can split modes, and where it makes two kinds of one named point, the softer is listed.", "The remaining notes are on the crystal's structure and ground state.", "In our tests on oxides, the gap in r²SCAN with a U missed measured ones by 0.5 eV on average, and was about as often too wide as too narrow.", "r²SCAN+U can choose the wrong magnetic order, or give one to a crystal that really has none."], "caution": "Some of these results are doubtful; see the notes after them.", "values": {"conductivity_W_per_m_K": null}, "structure": {"cell": {"a": 12.046, "b": 5.466, "c": 9.208}, "sites": [["Na", "4c", 0.0953, 0.25, 0.2289], ["Na", "4c", 0.2199, 0.25, 0.8241], ["Fe", "4c", 0.3377, 0.25, 0.1365], ["H", "4c", 0.0775, 0.25, 0.4982], ["H", "4c", 0.4323, 0.25, 0.4902], ["P", "4c", 0.0161, 0.25, 0.6274], ["P", "4c", 0.3159, 0.25, 0.5047], ["O", "4c", 0.2661, 0.25, 0.3526], ["O", "4c", 0.3942, 0.25, 0.9151], ["O", "8d", 0.0517, 0.0211, 0.7113], ["O", "8d", 0.2119, 0.5176, 0.0899]], "relaxed_in": "r²SCAN+U (U = 2.5 eV on Fe)", "starting_structure": "a measured one from the Crystallography Open Database"}, "ground_state": {"method": "r²SCAN+U", "program": "our DFT code", "energy_above_hull_meV_per_atom": 0, "magnetic_order": "antiferromagnetic"}, "notes_on_the_results": {"notes": ["No conductivity was calculated, since the Boltzmann equation needs every phonon to be real.", "There are imaginary modes at 6 of the 8 wavevectors that were calculated. The lowest calculated mode is 56i cm⁻¹ at Γ. It has 69% of its kinetic energy on O, 18% on Na and 13% on P. O moves furthest. So the crystal would distort at 0 K, unless zero-point motion prevents it. Heat can make such a structure stable, which harmonic phonons can't show."]}, "run_times": {"this_property": ["Our DFT code, r²SCAN+U single point, 352 runs (spin-polarised): from 1.7 min (104 atoms, 16 k-points) to 26 min (208 atoms, 8 k-points) on 16 vCPUs, summing to 35 h.", "Our DFT code, PBEsol+U single point, 3 runs (104 atoms, spin-polarised): from 17 s (8 k-points) to 47 s (36 k-points) on 16 vCPUs (AMD EPYC), summing to 92 s.", "Our DFT code, PBEsol+U search for the lowest filling of the orbitals (104 atoms, 2 k-points, spin-polarised, light settings): 2.5 min on 16 vCPUs (AMD EPYC).", "Our DFT code, PBEsol+U relaxation (104 atoms, 8 k-points, spin-polarised, 6 steps): 57 s on 16 vCPUs (Intel Xeon).", "Our DFT code, PBEsol+U single point with band energies, 2 runs (104 atoms, 36 k-points, spin-polarised): 68 s (bands at 28 k-points) and 88 s (bands at 35 k-points) on 16 vCPUs (AMD EPYC).", "Our DFT code, PBEsol+U DFPT permittivity and Born charges with their ground state (104 atoms, 8 k-points, spin-polarised): 53 min on 16 vCPUs (AMD EPYC).", "phonopy, phonon spectrum and thermal properties from given force constants (52 atoms): 38 s on 4 vCPUs (AMD EPYC).", "phonopy, phonon density of states from given force constants (52 atoms): 12 s on 4 vCPUs (AMD EPYC).", "Together these used 578 vCPU-hours."]}}